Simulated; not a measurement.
{"formula": "In2Nb3Cl9", "space_group": "C2/m", "property": "effective masses", "method": {"name": "r²SCAN without spin–orbit coupling or phonons, as the bare bands' conductivity masses, averaged over each edge's carriers at 300 K", "program": "The DFT code and BoltzTraP2 26.3.1"}, "notes": ["A carrier's mass is the harmonic mean over directions.", "The distance to the next band is the least at one k-point, among the states within 0.1 eV of the edge.", "A density-of-states mass gives the effective density of states at 300 K, and can lie under the conductivity mass where a band isn't parabolic.", "Spin–orbit coupling on its heavy atoms can change the masses markedly.", "Coordinates of k are in the reciprocal axes of the conventional cell."], "caution": "Some of these results are doubtful; see the notes after them.", "structure": {"cell": {"a": 11.294, "b": 15.105, "c": 9.608, "beta": 116.26}, "sites": [["In", "8j", 0.1059, 0.1488, 0.3429], ["Nb", "4i", 0.3959, 0, 0.1322], ["Nb", "8j", 0.1239, 0.4038, 0.1416], ["Cl", "4g", 0, 0.2718, 0], ["Cl", "4i", 0.2031, 0, 0.6658], ["Cl", "4i", 0.264, 0, 0.2973], ["Cl", "8j", 0.025, 0.3859, 0.3223], ["Cl", "8j", 0.2178, 0.2198, 0.6747], ["Cl", "8j", 0.2324, 0.1145, 0.988]], "relaxed_in": "r²SCAN", "starting_structure": "a calculated one from the Materials Cloud three-dimensional crystals database, as copied in the data set Massive Atomic Diversity"}, "values": {"electron_mass_mₑ": 16, "electron_masses_by_direction_mₑ": {"at 13° from c": 9.9, "along b": 20, "at 13° from the normal to the bc plane": 29}, "electron_density_of_states_mass_mₑ": 16, "effective_density_of_conduction_states_at_300_K_per_cm3": 1.5e+21, "conduction_bottom_at": "near k = (0.35, 1, −0.22)", "distance_to_the_next_conduction_band_eV": 0.0, "hole_mass_mₑ": 2.6, "hole_masses_by_direction_mₑ": {"at 4° from [101]": 1.9, "along b": 2.2, "at 14° from [10−1]": 5.4}, "hole_density_of_states_mass_mₑ": 2.1, "effective_density_of_valence_states_at_300_K_per_cm3": 7.7e+19, "valence_top_at": "Γ", "distance_to_the_next_valence_band_eV": 0.94}, "ground_state": {"method": "r²SCAN", "program": "dft", "energy_above_hull_meV_per_atom": 0, "magnetic_order": "none"}, "notes_on_the_results": {"notes": ["The remaining notes are on the crystal's structure and ground state.", "At its size, the gap in r²SCAN is typically 20 to 40% too narrow, by our tests, and can be under half the real one."], "on_the_method": {"known_error": "We have no test on bands as narrow as its electrons', whose masses depend strongly on the functional, and whose real carriers often hop as small polarons, while in our tests the holes' masses of nine semiconductors were 13% off HSE06's."}}, "run_times": {"this_property": ["r²SCAN single point with band energies, 5 runs (28 atoms, 18 k-points): from 15 s (bands at 27 k-points) to 85 s (bands at 320 k-points) on 16 vCPUs (AMD EPYC), summing to 4.0 min.", "r²SCAN single point with band energies (28 atoms, 18 k-points, bands at 1 k-point): 24 s on 4 vCPUs (AMD EPYC).", "BoltzTraP2, band interpolation and Boltzmann transport (28 atoms, 9 bands, 257 irreducible k-points): 4 s on 4 vCPUs (AMD EPYC).", "Together these used 66 vCPU-minutes."]}}